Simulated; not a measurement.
{"material": "Cu₁₀Sn₃ with Pt on 8 of 20 Cu sites", "family": "alloyed compounds of solder joints and wire bonds", "design": {"compound": "Cu10Sn3", "pad_additive": "Pt", "pad_percent": 40, "solder_additive": "none", "solder_percent": 30}, "formula": "Cu6Pt4Sn3", "started_from": "a measured structure of the plain compound (Brandon et al., Acta Crystallographica B 31, 774, 1975; Crystallography Open Database 2106488)", "space_group_of_that_start": "P6_3", "method": "r²SCAN, at 0 K, with the cell and atoms relaxed and without spin–orbit coupling", "check_against_measurements": {"summary": "For plain compounds the change of volume passed its check against diffraction, where differences between two missed by 1.6 percentage points (root mean square, 106 crystals), or 2.1 for those of Fe and Co (19). So did an additive's effect on it in alloys without Fe or Co, missing by 0.8 in 10 series. The heat was compared with calorimetry on 52 crystals, and on 11 additions, whose effects it missed by 3.7 kJ for each mole of atoms, against a bar of 2.5, and the energy above rivals is unchecked.", "properties": {"change of volume": {"bar": "missed, with an error in an additive's effect of 1.01 percentage points in alloys with Fe or Co, the only ones that missed, against a bar of 1 and 1.7 for predicting no change", "least_change_taken_as_resolved": "2.2 percentage points"}, "heat of reaction": {"bar": "missed, with an error in a change of 11 kJ for each mole of atoms, against a bar of 8 and 27 for predicting no change", "least_change_taken_as_resolved": "11.1 kJ/mol of atoms"}}}, "warnings": "The compound is in the lowest of the ordered structures that were tried, which isn't always the one that is known, and it may form only when hot or under pressure. Most measured compounds of Cu, Ni, Fe and Co give out more heat than is calculated, so a positive heat needn't mean that one doesn't form. The rivals are the elements and a list of binary compounds, calculated in the same way, with no solid solutions or ternary compounds. Phonons aren't tested.", "volume_change_on_forming_from_the_solid_elements_percent": -7.85, "heat_of_formation_kJ_per_mole_of_atoms": -24.47, "energy_above_its_rivals_kJ_per_mole_of_atoms": 10.04, "rivals_lowest_mixture_by_shares_of_the_atoms": {"Cu": 0.231, "Cu3Pt": 0.308, "PtSn": 0.462}, "largest_move_of_an_atom_on_relaxing_angstrom": 0.37, "largest_strain_of_the_cells_shape_percent": 3.3, "passes_the_test_of_stability": false, "test_of_stability": "On relaxing, no atom moves by over 0.6 Å and the cell's shape strains by at most 12%. The crystal also lies at most 5 kJ for each mole of atoms above its rivals, or, if the compound without additives already lies above its own rivals, at most 5 kJ more than that.", "volume_cubic_angstrom_per_atom": 15.063, "density_g_per_cm3": 12.871, "structure_before_relaxing": {"cell_angstrom": [[7.496, 0.0, 0.0], [-3.748, 6.4917, 0.0], [0.0, 0.0, 8.0421]], "symbols": ["Cu", "Cu", "Cu", "Cu", "Cu", "Cu", "Cu", "Cu", "Pt", "Pt", "Pt", "Pt", "Pt", "Pt", "Cu", "Cu", "Cu", "Pt", "Cu", "Pt", "Sn", "Sn", "Sn", "Sn", "Sn", "Sn"], "fractional_positions": [[0.0, 0.0, 0.0], [0.0, 0.0, 0.5], [0.33333, 0.66667, 0.0677], [0.66667, 0.33333, 0.5677], [0.33333, 0.66667, 0.404], [0.66667, 0.33333, 0.904], [0.33333, 0.66667, 0.7327], [0.66667, 0.33333, 0.2327], [0.0179, 0.3528, 0.5622], [0.6651, 0.0179, 0.0622], [0.6472, 0.6651, 0.5622], [0.9821, 0.6472, 0.0622], [0.3349, 0.9821, 0.5622], [0.3528, 0.3349, 0.0622], [0.035, 0.3574, 0.8946], [0.6776, 0.035, 0.3946], [0.6426, 0.6776, 0.8946], [0.965, 0.6426, 0.3946], [0.3224, 0.965, 0.8946], [0.3574, 0.3224, 0.3946], [0.02, 0.32, 0.2277], [0.7, 0.02, 0.7277], [0.68, 0.7, 0.2277], [0.98, 0.68, 0.7277], [0.3, 0.98, 0.2277], [0.32, 0.3, 0.7277]]}, "structure_after_relaxing": {"cell_angstrom": [[7.3762, 0.0016, 0.0054], [-3.6868, 6.3945, 0.0271], [0.0053, 0.0365, 8.3022]], "symbols": ["Cu", "Cu", "Cu", "Cu", "Cu", "Cu", "Cu", "Cu", "Pt", "Pt", "Pt", "Pt", "Pt", "Pt", "Cu", "Cu", "Cu", "Pt", "Cu", "Pt", "Sn", "Sn", "Sn", "Sn", "Sn", "Sn"], "fractional_positions": [[-0.00754, -0.00268, -0.04441], [0.00017, 0.00225, 0.47515], [0.33056, 0.66236, 0.04482], [0.66935, 0.33667, 0.53465], [0.33941, 0.67185, 0.42977], [0.66499, 0.32785, 0.91819], [0.33126, 0.66399, 0.74268], [0.66845, 0.33444, 0.22492], [0.01812, 0.34081, 0.58156], [0.67745, 0.0201, 0.07315], [0.65523, 0.68779, 0.58265], [0.97389, 0.6565, 0.04691], [0.3348, 0.9784, 0.57985], [0.33764, 0.31257, 0.04655], [0.02107, 0.34959, 0.90606], [0.67575, 0.02898, 0.39955], [0.64442, 0.67059, 0.90647], [0.9811, 0.65405, 0.38747], [0.32794, 0.97282, 0.90321], [0.3522, 0.32829, 0.38707], [0.02507, 0.32982, 0.23548], [0.69383, 0.02539, 0.73783], [0.67155, 0.69639, 0.23769], [0.97593, 0.6698, 0.72402], [0.30603, 0.97596, 0.23073], [0.33131, 0.30542, 0.7238]]}, "additives_sites": "One ordered arrangement, the lowest that the learned potential PET-MAD found on relaxing candidates. It also gave the starting volume.", "unused_percentage": "Where the design's additive is \"none\", nothing is added, and the percentage beside it has no effect.", "run_times": ["search of arrangements with the learned potential PET-MAD (26 atoms): 195 s on 16 vCPUs (Intel Xeon).", "r²SCAN relaxation of the cell (26 atoms): 2,565 s on 16 vCPUs (Intel Xeon).", "r²SCAN relaxation of the cell (26 atoms): 2,694 s on 60 vCPUs (Intel Xeon).", "r²SCAN bands in the DFT code (26 atoms): 311 s on 60 vCPUs (Intel Xeon)."]}